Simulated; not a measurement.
{"formula": "BaPdGa3", "space_group": "Cmcm", "property": "relaxed structure and formation energy", "method": {"name": "r²SCAN", "program": "dft", "known_error": "On alloys and other crystals with few anions or none in our tests, it missed measured formation enthalpies by 0.05 eV per atom and volumes by 1.5% on average. Its competing phases and elements may have used any of our builds. Put on one zero, their energies agreed within 0.13 meV per atom in nine of ten, but about one magnetic run in fifty ended in another state."}, "notes": ["A learned potential took the relaxation's first steps, and DFT finished it. No distortion of lower symmetry was looked for, except any that an order of spins or orbitals brings, so the crystal may be unstable against one.", "The hull is built from a list of measured and predicted phases of these elements, in the same method. Most of those were relaxed by a learned potential and then loosely by DFT, which in a few left the potential's cell as it was.", "In our tests the cohesive energies of 22 transition metals missed by 0.4 eV per atom on average, and a compound carries its elements' errors in proportion.", "The states at the Fermi level are averaged over about 0.1 eV.", "A label such as Ga1 counts that element's sites, in the structure's order.", "The formation energy is relative to bcc Ba, fcc Pd (ferromagnetic in r²SCAN, unlike the real metal; the moments lower that metal by about 10 meV per Pd atom) and α-Ga.", "Our list of phases has no other structure of this formula, so none was compared."], "structure": {"cell": {"a": 6.555, "b": 10.714, "c": 6.175}, "sites": [["Ba", "4c", 0, 0.2373, 0.25], ["Pd", "4c", 0, 0.8968, 0.25], ["Ga", "4c", 0, 0.6512, 0.25], ["Ga", "8e", 0.2722, 0, 0]], "relaxed_in": "r²SCAN", "before_relaxation": {"source": "a guess, made by putting other elements into another crystal's structure, and relaxing or resizing it with learned potentials", "space_group": "Cmcm", "cell": {"a": 6.559, "b": 10.674, "c": 6.211}, "sites": [["Ba", "4c", 0, 0.2404, 0.25], ["Pd", "4c", 0, 0.8955, 0.25], ["Ga", "4c", 0, 0.6472, 0.25], ["Ga", "8e", 0.2661, 0, 0]]}}, "values": {"formation_energy_eV_per_atom": -0.618, "energy_above_hull_meV_per_atom": 5, "cohesive_energy_eV_per_atom": 3.55, "band_gap_eV": 0.0, "states_at_fermi_level_per_eV_per_atom": 0.34, "unenhanced_sommerfeld_coefficient_mJ_per_K2_per_mol_of_atoms": 0.81, "density_g_per_cm3": 6.94, "volume_Å3_per_atom": 21.68, "magnetic_order": "none", "dimensions_of_bonding": 3, "is_polar": false, "nearest_neighbours_Å": {"Pd–Ga": 2.61, "Ba–Ga": 3.31}, "neighbours": {"Ba": "12 Ga at 3.31 to 3.54 Å and 5 Pd (2 at 3.41, 1 at 3.65 and 2 at 3.70 Å)", "Pd": "5 Ga (4 at 2.61 and 1 at 2.63 Å) and 5 Ba (2 at 3.41, 1 at 3.65 and 2 at 3.70 Å)", "Ga1": "1 Pd at 2.63 Å, 4 Ga at 2.69 Å and 4 Ba (2 at 3.31 and 2 at 3.40 Å)", "Ga2": "2 Pd at 2.61 Å, 5 Ga (2 at 2.69, 1 at 2.99 and 2 at 3.09 Å) and 4 Ba (2 at 3.47 and 2 at 3.54 Å)"}, "shortest_distances_of_other_pairs_Å": {"Pd–Pd": 3.8}, "lowest_mixture_of_other_formulas": [{"formula": "BaGa4", "space_group": "I4/mmm", "share_of_atoms": 0.5, "formation_energy_eV_per_atom": -0.509, "structure_is_from": "the Materials Project"}, {"formula": "BaPd2Ga2", "space_group": "P2_1/c", "share_of_atoms": 0.5, "formation_energy_eV_per_atom": -0.739, "structure_is_by_analogy": true}], "energy_above_that_mixture_meV_per_atom": 5}, "notes_on_the_results": {"notes": ["The relaxed crystal is itself among the listed phases, one built by analogy with a form of SrPdGa₃.", "No moments survive from a start with parallel spins."]}, "run_times": {"relaxation_and_ground_state": ["The learned potential PET-MAD, first guess at the structure, which DFT may not use (10 atoms): 12 s on 4 vCPUs (AMD EPYC).", "r²SCAN single point, 4 runs (10 atoms): from 12 s (48 k-points, spin-polarised) to 23 s (384 k-points) on 4 vCPUs (AMD EPYC), summing to 69 s.", "r²SCAN relaxation, 2 runs (10 atoms): 10 s (180 k-points, 5 steps) and 15 s (384 k-points, 4 steps) on 16 vCPUs (AMD EPYC).", "r²SCAN single point with band energies (10 atoms, 192 k-points, bands at 186 k-points): 19 s on 16 vCPUs (AMD EPYC).", "Together these used 17 vCPU-minutes."]}}